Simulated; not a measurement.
{"formula": "YAuS2", "space_group": "Pnma", "property": "effective masses", "method": {"name": "r²SCAN without spin–orbit coupling or phonons, as the bare bands' conductivity masses, averaged over each edge's carriers at 300 K", "program": "The DFT code and BoltzTraP2 26.3.1", "known_error": "In our tests against HSE06 with spin–orbit coupling, r²SCAN's mean masses were 8% off for the electrons of 12 semiconductors and 13% off for the holes of nine, which were mostly too light."}, "notes": ["A carrier's mass is the harmonic mean over directions.", "The distance to the next band is the least at one k-point, among the states within 0.1 eV of the edge.", "Spin–orbit coupling on its heavy atoms can change the masses markedly.", "Spin–orbit coupling splits a degenerate valence top, and can make the holes' density-of-states mass lighter.", "Values are capped at 50 mₑ. A heavier mass is only rough, and the interpolation's noise can make it far too light.", "Coordinates of k are in the reciprocal axes of the conventional cell.", "The remaining notes are on the crystal's structure and ground state.", "The gap in r²SCAN is typically 20 to 30% too narrow, by our tests."], "values": {"electron_mass_mₑ": 0.87, "electron_masses_by_direction_mₑ": {"along c": 0.75, "along b": 0.78, "along a": 1.2}, "electron_density_of_states_mass_mₑ": 2.4, "effective_density_of_conduction_states_at_300_K_per_cm3": 9.2e+19, "conduction_bottom_at": "zone-boundary point k = (0.5, 0, 0.5)", "distance_to_the_next_conduction_band_eV": 0.0, "hole_mass_mₑ": 0.87, "hole_masses_by_direction_mₑ": {"along b": 0.51, "along c": 0.69, "along a": "over 50"}, "hole_density_of_states_mass_mₑ": 2.3, "effective_density_of_valence_states_at_300_K_per_cm3": 8.9e+19, "valence_top_at": "zone-boundary point k = (0, 0, 0.5)", "distance_to_the_next_valence_band_eV": 0.0}, "structure": {"cell": {"a": 12.948, "b": 4.11, "c": 7.221}, "sites": [["Y", "4c", 0.1449, 0.25, 0.0169], ["Au", "4c", 0.3972, 0.25, 0.0233], ["S", "4c", 0.2993, 0.25, 0.7549], ["S", "4c", 0.4499, 0.25, 0.3277]], "relaxed_in": "r²SCAN", "starting_structure": "a calculated one from the Open Quantum Materials Database"}, "ground_state": {"method": "r²SCAN", "program": "dft", "energy_above_hull_meV_per_atom": 32, "magnetic_order": "none"}, "notes_on_the_results": {"notes": ["Two bands meet at the conduction bottom, to within 5 meV.", "The valence band comes within 0.02 eV of its top at the zone-boundary point k = (0.5, 0, 0.5) too.", "Holes, whose edge lies at the zone-boundary point k = (0, 0, 0.5): 0.51 mₑ along b, 0.69 along c and 360 along a, with a harmonic mean of 0.87. Their band comes within 0.02 eV of that edge at the zone-boundary point k = (0.5, 0, 0.5), where the gap counts as direct. Their density-of-states mass, with all bands and valleys, is 2.32 mₑ. Two bands meet at the edge, to within 5 meV."]}, "run_times": {"this_property": ["r²SCAN single point with band energies, 6 runs (16 atoms, 24 k-points): from 8 s (bands at 36 k-points) to 40 s (bands at 320 k-points) on 16 vCPUs (AMD EPYC), summing to 2.6 min.", "BoltzTraP2, band interpolation and Boltzmann transport (16 atoms, 9 bands, 670 irreducible k-points): 27 s on 4 vCPUs (AMD EPYC).", "Together these used 44 vCPU-minutes."]}}